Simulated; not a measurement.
{"formula": "V2Mn3Ge2", "space_group": "R3m", "property": "plasma frequency and Fermi velocity", "method": {"name": "r²SCAN", "program": "The DFT code and BoltzTraP2 26.3.1", "known_error": "In our tests on 28 metals, its plasma frequencies missed the measured ones by 13% in the median and were mostly too high, most of all in the magnets Fe and FeSn, at 1.7 and 2.6 times the measured."}, "notes": ["BoltzTraP2 interpolated the bands from 213 irreducible k-points. The sums over the Fermi surface are at 300 K, without spin–orbit coupling. The plasma frequency is Drude's, unscreened. All electrons are taken to have one mean free path λ, which isn't calculated. Correlations that make electrons heavier are left out.", "These are the figures of the magnetic order that is given, and can change much with that order.", "The remaining notes are on the crystal's structure and ground state.", "r²SCAN can give a metal moments that are too large, or that the real one lacks, and can choose the wrong order.", "r²SCAN's large moments on Mn made several metals' volumes over 5% too large in our tests."], "structure": {"cell": {"a": 4.209, "c": 20.277}, "sites": [["V", "3a", 0, 0, 0], ["V", "3a", 0, 0, 0.4914], ["Mn", "3a", 0, 0, 0.1238], ["Mn", "3a", 0, 0, 0.6199], ["Mn", "3a", 0, 0, 0.8729], ["Ge", "3a", 0, 0, 0.2547], ["Ge", "3a", 0, 0, 0.7441]], "relaxed_in": "r²SCAN", "starting_structure": "a calculated one from the Open Quantum Materials Database"}, "values": {"plasma_frequency_eV": 3.04, "rms_fermi_velocity_1e5_m_per_s": 2.98, "resistivity_times_mean_free_path_1e-16_ohm_m2": 17.0, "spin_polarisation_of_current_percent": 16}, "ground_state": {"method": "r²SCAN", "program": "dft", "energy_above_hull_meV_per_atom": 84, "magnetic_order": "ferrimagnetic"}, "notes_on_the_results": {"notes": ["The resistivity times λ is 16.4 × 10⁻¹⁶ Ω m² in the ab plane and 18.5 along c, with a harmonic mean of 17.0.", "The mean plasma frequency is 2.32 eV for the majority spin and 1.97 eV for the minority spin, which add in squares. In these sums the two spins have 0.23 and 0.35 states per eV and atom, with root-mean-square velocities of 3.61 and 2.48 × 10⁵ m/s. With one relaxation time, the current's spin polarisation is 16%, in favour of the majority spin."]}, "run_times": {"this_property": ["r²SCAN single point with band energies, 3 runs (7 atoms, 864 k-points, spin-polarised): from 21 s (bands at 98 k-points) to 35 s (bands at 320 k-points) on 16 vCPUs (AMD EPYC), summing to 81 s.", "BoltzTraP2, band interpolation and Boltzmann transport, 2 runs (7 atoms, 8 bands): 5 s (98 irreducible k-points) and 5 s (213 irreducible k-points) on 4 vCPUs (AMD EPYC).", "Together these used 22 vCPU-minutes."]}}